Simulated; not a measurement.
{"formula": "Rb2TlFeO4", "space_group": "I-4", "property": "Bader charges", "method": {"name": "r²SCAN+U (U = 2.5 eV on Fe), with Bader's analysis of the density", "program": "our DFT code", "known_error": "In our tests on over 100 crystals, our DFT code's and VASP's mean charges of an element differed by 0.01 e in the median, and by about 0.3 e at most, in perchlorates, where our DFT code's match a calculation with all the electrons."}, "notes": ["A Bader charge is not an oxidation state: in a salt it's usually smaller, and in an alloy it also counts how the atoms share the space.", "Our own script averages the atoms' charges, and gives any maximum of the density on a bond between two like atoms of a non-metal or metalloid to those atoms.", "The values leave out spin–orbit coupling.", "The remaining notes are on the crystal's structure and ground state.", "In our tests on oxides, the gap in r²SCAN with a U missed measured ones by 0.5 eV on average, and was about as often too wide as too narrow.", "r²SCAN+U can choose the wrong magnetic order, or give one to a crystal that really has none."], "structure": {"cell": {"a": 6.137, "c": 7.887}, "sites": [["Rb", "2a", 0, 0, 0], ["Rb", "2c", 0, 0.5, 0.25], ["Tl", "2b", 0, 0, 0.5], ["Fe", "2d", 0, 0.5, 0.75], ["O", "8g", 0.1401, 0.275, 0.6295]], "relaxed_in": "r²SCAN+U (U = 2.5 eV on Fe)", "starting_structure": "a calculated one from the Alexandria database"}, "values": {"mean_charges_e": {"Rb": 0.85, "Tl": 1.43, "Fe": 1.78, "O": -1.23}, "mean_basin_volumes_Å3": {"Rb": 24.9, "Tl": 20.2, "Fe": 10.1, "O": 17.1}}, "ground_state": {"method": "r²SCAN+U", "program": "our DFT code", "energy_above_hull_meV_per_atom": 54, "magnetic_order": "antiferromagnetic"}, "run_times": {"this_property": ["Our DFT code, r²SCAN+U single point with Bader charges (16 atoms, 144 k-points, spin-polarised): 45 s on 16 vCPUs (Intel Xeon)."]}}